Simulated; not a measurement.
{"formula": "CsNdS2", "space_group": "P6_3/mmc", "property": "Bader charges", "method": {"name": "r²SCAN+rVV10, with Bader's analysis of the density", "program": "our DFT code", "known_error": "In our tests on ten compounds of lanthanides with 4f in the core, our DFT code's charge on the lanthanide was 0.03 to 0.08 e higher than VASP's, and no other element's differed by more."}, "notes": ["A Bader charge is not an oxidation state: in a salt it's usually smaller, and in an alloy it also counts how the atoms share the space.", "Our own script averages the atoms' charges, and gives any maximum of the density on a bond between two like atoms of a non-metal or metalloid to those atoms.", "The remaining notes are on the crystal's structure and ground state.", "Nd is calculated as trivalent, with its 4f electrons held in the core, so their moment and levels are left out. Its PAW file is pslibrary's, regenerated with an added f projector that was set by agreement with VASP.", "The gap in r²SCAN+rVV10 is usually too narrow, but the 4f levels that are left out, above all Pr's and Tb's, can really lie inside a wide gap, and make the real one narrower still."], "structure": {"cell": {"a": 4.204, "c": 16.089}, "sites": [["Cs", "2c", "1/3", "2/3", 0.25], ["Nd", "2a", 0, 0, 0], ["S", "4f", "1/3", "2/3", 0.5946]], "relaxed_in": "r²SCAN+rVV10", "starting_structure": "a calculated one from the Materials Project"}, "values": {"mean_charges_e": {"Cs": 0.78, "Nd": 1.97, "S": -1.37}, "mean_basin_volumes_Å3": {"Cs": 36.4, "Nd": 19.4, "S": 33.6}}, "ground_state": {"method": "r²SCAN+rVV10", "program": "our DFT code", "energy_above_hull_meV_per_atom": 0, "magnetic_order_without_4f_moments": "none"}, "run_times": {"this_property": ["Our DFT code, r²SCAN+rVV10 single point with Bader charges (8 atoms, 243 k-points): 18 s on 4 vCPUs (AMD EPYC)."]}}